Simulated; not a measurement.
{"formula": "SrBiCuOSe2", "space_group": "P2_1/m", "property": "band gap under pressure", "method": {"name": "r²SCAN, from cells of slightly less and more volume with the shape and atoms relaxed, at 0 K", "program": "dft", "known_error": "In our tests of r²SCAN on nine mostly stiff crystals without moments, the gap's dE/d ln V was on average 1.0 eV from the measured one and its dE/dP 7 meV per GPa, though a soft crystal's error per GPa can be many times that."}, "notes": ["The slopes leave out spin–orbit coupling, which can change them.", "The remaining notes are on the crystal's structure and ground state.", "r²SCAN puts Cu's and Ag's filled d levels too high, so such a compound's gap is typically 0.6 to 1.1 eV too narrow, and can close.", "With spin–orbit coupling a gap in r²SCAN is usually too narrow, so it needn't be nearer the real one than the gap without."], "values": {"gap_slope_with_pressure_meV_per_GPa": 33.2, "gap_slope_with_log_volume_eV": -1.68, "least_direct_gap_slope_with_log_volume_eV": -1.69, "hydrostatic_bulk_modulus_GPa": 50.5}, "structure": {"cell": {"a": 7.664, "b": 4.055, "c": 9.259, "beta": 113.89}, "sites": [["Sr", "2e", 0.1496, 0.25, 0.4122], ["Bi", "2e", 0.6108, 0.25, 0.2031], ["Cu", "2e", 0.8705, 0.25, 0.9679], ["O", "2e", 0.8295, 0.25, 0.4267], ["Se", "2e", 0.131, 0.25, 0.8724], ["Se", "2e", 0.5878, 0.25, 0.71]], "relaxed_in": "r²SCAN", "starting_structure": "a calculated one from the Open Quantum Materials Database"}, "ground_state": {"method": "r²SCAN", "program": "dft", "energy_above_hull_meV_per_atom": 3, "band_gap_eV": 1.28, "band_gap_with_spin_orbit_eV": 0.84, "magnetic_order": "none"}, "notes_on_the_results": {"notes": ["With 2% less and more volume (steps of 0.02 in ln V), and the shape and atoms relaxed, the pressure changes by +1.06 and −0.96 GPa, which is a bulk modulus of 50.5 GPa. Each 1% of volume changes a by 0.26%, b by 0.23% and c by 0.49%, and the angles too.", "The r²SCAN gap changes by +33 meV when squeezed and by −34 meV when stretched, so dE/d ln V is −1.68 eV and dE/dP is 33.2 meV per GPa.", "The least direct gap changes by +33 meV when squeezed and by −34 meV when stretched, so its dE/d ln V is −1.69 eV and its dE/dP is 33.5 meV per GPa."]}, "run_times": {"this_property": ["r²SCAN relaxation in a fixed cell, 7 runs (12 atoms, 144 k-points): from 20 s (4 steps) to 34 s (6 steps) on 16 vCPUs (AMD EPYC), summing to 3.1 min.", "r²SCAN single point with band energies, 3 runs (12 atoms, 36 k-points): from 20 s (bands at 47 k-points) to 22 s (bands at 48 k-points) on 4 vCPUs (AMD EPYC), summing to 63 s.", "Together these used 55 vCPU-minutes."]}}